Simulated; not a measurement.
{"formula": "K2MnTiS4", "space_group": "Fddd", "property": "magnetic ordering temperature, exchange couplings and magnons", "method": {"name": "r²SCAN+rVV10 fit to collinear orders' energies, with a classical Monte Carlo", "program": "The DFT code and UppASD 6.0.2", "known_error": "On insulators in our tests, it came within a quarter of the measured ordering temperature for 8 of 17, and was mostly too high."}, "notes": ["These values belong to the calculated collinear order, which may well not be the real one, and another order would have others.", "The couplings are from the energies of collinear orders, with the relaxed crystal held. 11 runs were made, in cells of up to 32 atoms. The k-meshes have 10 to 20 points.", "The model leaves out anisotropy, which can hold a collinear order against a small gain.", "The Curie–Weiss temperature is much rougher than an ordering temperature, and can have the wrong sign where couplings compete.", "A coupling's neighbours are the number of such pairs that an atom of its first site has, on average.", "With the same couplings, quantum spins S would have mean-field and Curie–Weiss temperatures (S + 1)/S times as large as these classical ones.", "For Cr, Mn, Fe and Ni, r²SCAN's couplings are about 1.2 to 2.2 times too strong (judging by Alaei et al., arXiv:2504.15764). Classical spins order too low, which partly hides that in the temperature.", "The remaining notes are on the crystal's structure and ground state.", "Without a U, the gap in r²SCAN+rVV10 of a compound with moments on an open d shell can be several times too narrow.", "r²SCAN+rVV10 can choose the wrong magnetic order, or give one to a crystal that really has none."], "caution": "Some of these results are doubtful; see the notes after them.", "structure": {"origin_choice": 2, "cell": {"a": 5.766, "b": 12.969, "c": 22.734}, "sites": [["K", "16g", 0.125, 0.125, 0.3033], ["Mn", "8a", 0.125, 0.125, 0.125], ["Ti", "8b", 0.125, 0.125, 0.625], ["S", "32h", 0.1141, 0.2737, 0.8205]], "relaxed_in": "r²SCAN+rVV10", "starting_structure": "a calculated one from the Alexandria database"}, "values": {"neel_temperature_K": null, "mean_field_temperature_K": null, "curie_weiss_temperature_K": 11, "model_keeps_the_order": false, "magnon_bandwidth_meV": null, "mean_spins_with_what_they_induce_μB": {"Mn": 5.0}, "chief_couplings": [{"pair": "Mn–Mn", "distance_Å": 5.77, "neighbours": 2, "spins": "parallel", "J_meV": 4.6}, {"pair": "Mn–Mn", "distance_Å": 6.7, "neighbours": 4, "spins": "opposed", "J_meV": -0.05}, {"pair": "Mn–Mn", "distance_Å": 7.1, "neighbours": 4, "spins": "parallel", "J_meV": -0.39}, {"pair": "Mn–Mn", "distance_Å": 7.84, "neighbours": 4, "spins": "opposed", "J_meV": -1.16}]}, "ground_state": {"method": "r²SCAN+rVV10", "program": "dft", "energy_above_hull_meV_per_atom": 51, "magnetic_order": "antiferromagnetic"}, "notes_on_the_results": {"notes": ["They are fitted to E = −Σ J e·e over pairs of unit vectors, so a positive J favours parallel spins. There are 4 couplings, out to 7.8 Å, which take in those of longer bonds. The fit misses the energies by 0.01 meV per spin, where those energies span 12 meV per spin.", "All of one atom's couplings add up to: Mn +12.5 meV. In such a sum each counts as positive where it favours this order. In the model, parallel spins lie 4.8 meV per spin above this order, with the structure held.", "Cooled in UppASD, the model ends in a spiral or canted state, 0.08 meV per spin below this order. That gain is 1.3% of the cooled state's energy. In that state the Mn–Mn pairs at 7.10 Å that are parallel in this order have a mean cosine of +0.17, and the Mn–Mn pairs at 7.84 Å that are opposed in this order have a mean cosine of −0.77.", "In a classical Monte Carlo (UppASD) the cooled state orders at 24 K, against 49 K in mean field. Since that state isn't the collinear order that was calculated, neither of its temperatures is given as a value."]}, "run_times": {"this_property": ["r²SCAN+rVV10 single point, 2 runs (16 atoms, 20 k-points, spin-polarised): 32 to 45 s each on 4 vCPUs (Intel Xeon).", "r²SCAN+rVV10 single point, 9 runs (32 atoms, spin-polarised): from 13 s to 29 s (both of those: 12 k-points) on 16 vCPUs (Intel Xeon), summing to 3.1 min.", "UppASD, classical Heisenberg Monte Carlo temperature scan with the model's ground state (2 spins and 14 couplings per cell, supercells of some thousands of spins): 39 s on 16 vCPUs (AMD EPYC).", "Together these used 65 vCPU-minutes."]}}